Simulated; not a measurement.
{"formula": "LaAuSb2", "space_group": "P4/nmm", "property": "sound speeds, the Debye temperature, and rough estimates of the thermal conductivity", "method": {"name": "Christoffel's equation for sound, starting from the crystal as relaxed in PBEsol", "program": "dft", "run_in": "PBEsol", "by_quantity": ["Debye temperature, longitudinal speed of sound, transverse speed of sound: PBEsol, from the elastic constants"], "in_general": "The elastic constants, from strained cells in the ground state's own method, give the speeds and the Debye temperature. Cahill's model gives the conductivity of a glass, and Slack's formula a rough one for the crystal, with no scattering calculated and the anharmonicity guessed from Poisson's ratio. In our test on 51 measured crystals, with r²SCAN's elastic constants, Slack's was typically off by a factor of 2.6, either way. The ground state's own program gives the stresses. Our own scripts fit the elastic constants to them, and apply the published formulas."}, "values": {"longitudinal_sound_speed_of_a_polycrystal_in_km/s": 3.52, "shear_sound_speed_of_a_polycrystal_in_km/s": 1.85, "Debye_mean_of_the_sound_speeds_in_km/s": 2.05, "highest_sound_speed_in_any_direction_in_km/s": 3.73, "lowest_sound_speed_in_any_direction_in_km/s": 1.58, "acoustic_impedance_of_a_polycrystal_in_MRayl": 33.5, "Debye_temperature_from_the_elastic_constants_in_K": 208, "least_lattice_thermal_conductivity_at_300_K_by_Cahill's_model_in_W/(m_K)": 0.45, "lattice_thermal_conductivity_at_300_K_by_Slack's_formula_in_W/(m_K)": null}, "structure": {"origin_choice": 2, "cell": {"a": 4.428, "c": 10.319}, "sites": [["La", "2c", 0.25, 0.25, 0.2523], ["Au", "2a", 0.75, 0.25, 0], ["Sb", "2b", 0.75, 0.25, 0.5], ["Sb", "2c", 0.25, 0.25, 0.8274]], "relaxed_in": "PBEsol", "starting_structure": "a measured one from the Crystallography Open Database"}, "notes_on_the_results": {"notes": ["Sound, from the elastic constants by the DFT code's PBEsol: in a polycrystal 3.52 km/s lengthwise and 1.85 in shear, from a bulk modulus of 74.8 GPa, a shear modulus of 32.4 GPa and a density of 9.51 g/cm³. Its acoustic impedance is 33.5 MRayl.", "The three waves' speeds in km/s are 3.59, 2.17 and 1.87 along a; 3.11, 1.87 and 1.87 along c. Over all directions they range from 1.58 to 3.73.", "Debye temperature: 208 K, from a mean speed of 2.05 km/s, which is over the single crystal's directions and weights the slowest waves most.", "Cahill's model gives 0.45 W/(m K) at 300 K for the conductivity that its lattice would have as a glass, which is roughly the least that it could have.", "In PBEsol it is a metal, whose electrons carry and scatter heat, so Slack's estimate is left out."]}, "run_times": {"this_calculation": ["PBEsol relaxation in a fixed cell for the elastic constants, 4 runs (8 atoms, 1,575 k-points): from 39 s (5 steps) to 98 s (6 steps) on 16 vCPUs (AMD EPYC), summing to 4.1 min."]}}